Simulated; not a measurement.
{"film": "amorphous In–Zn oxide (In:Zn = 1:2)", "defect": "two H in an oxygen vacancy", "method": "Plane-wave PAW DFT in VASP 6.6.1, with the potentials In_d, Ga_d_GW, Zn, O and H, at 450 eV, in a periodic amorphous cell of about 72 metal atoms, made self-consistent at the one k-point (¼, ¼, ¼). Each run begins with a rough one in PBEsol, which in a charged cell gives a BRMIX warning, as it starts from neutral atoms. Every run is a single point at a structure that r²SCAN relaxed in our DFT code, in a cell that a learned potential had quenched. A defect's structure is a minimum from a search about one site. It needn't be the lowest there, nor its charge the stable one. The cell has one defect for about 100 O, and a uniform background cancels any charge. Its O are matched to the perfect film's by the least movement, which also names any vacant site, and a distance from the defect is from the nearest of that site and its H. r²SCAN and LAK are meta-GGAs, and HSE06 is a screened hybrid. A shift is a core electron's binding energy, as XPS sees it, less its element's mean in the perfect cell. An initial-state shift has no hole, and is that of the depth of r²SCAN's 1s level, for the metals too. A shift with the hole comes from the cost in total energy of taking an electron from one atom's O 1s, In 3d, Ga 2p or Zn 2p shell and out of the cell, while the valence electrons relax, without spin, and the atoms and the other core electrons are held. That cost less the 1s level's depth is set against its mean over eight O, or two atoms of that metal, drawn at random from the perfect cell, and the difference is added to the initial-state shift. A defect's cell is aligned with the perfect one on the levels of the half of the atoms that lie furthest from the defect. The atoms described are any hydroxyl's O, the nearest metal to any H on metal and, where electrons are trapped, the nearby metal or pair of metals whose spheres gain most s electrons in r²SCAN. Beside an H, those must also match the metals that hold the electrons in our DFT code. If that leaves no O or no metal, the most changed one is added, which is that within 4 Å whose 1s level the defect moves most, up or down. In, Ga and Zn count as bonded to O within 2.65, 2.35 and 2.5 Å, and to H within 2.45, 2.2 and 2.25, and H to O within 1.3.", "film's_making": "The film is modelled by 7 cubic, periodic and stoichiometric cells of 156 atoms, with no surface and no hydrogen of their own. A learned potential cooled each from a melt, at 10 K/ps from 1,900 to 700 K, at no pressure. 1 more of this film's cells was dropped for beginning to crystallise. r²SCAN relaxed the cells to zero pressure, though a cube keeps a shear stress of about 1 GPa, and aged them: it put a vacancy (neutral, and +2) or a proton at each O, or a hydride beside each metal atom, relaxed, undid that and relaxed again, and kept any form that was over 0.04 eV lower with no O–O or metal–metal bond. A wider search can still find lower ones. A sputtered or ALD film isn't made so, and its structure may differ.", "known_errors": "An initial-state shift can have the wrong sign beside a defect: in our first 450 or so defects, r²SCAN's hole added 0.4 to 1.0 eV at a hydroxyl, and took 0.3 to 1.0 eV from a metal with trapped electrons, 0.2 ± 0.1 from a hydride's metal and 0.1 ± 0.2 from an O beside a vacancy. Beside a charged defect that was alone, with no free carriers, the shifts would be roughly 0.2 eV higher for each positive charge and lower for each negative one, which can be 100% of them, and that isn't added. The few drawn atoms leave the zero of the shifts with a hole unsure by about 0.04 eV, or 8% of a shift of 0.5 eV. In five defects' cells, a cutoff of 600 eV or four k-points moved r²SCAN's shifts by at most 0.01 eV, or 2% of their mean size. Between gases, such shifts were within about 5% of those of PySCF with all electrons, though each metal had only two or three gases. No larger cell was tried, and no second code has repeated a film.", "lab_check": "Against hydroxyls' measured O 1s shifts in eight crystalline hydroxides and oxyhydroxides, r²SCAN's were 14% (0.16 eV) off on average, mostly too small, which passes our bar of 25%. LAK's and HSE06's were 12% off. In amorphous InGaZnO₄, ZnGa₂O₄ and ZnAl₂O₄, seven separations of O 1s from a metal's line, less the same in that metal's own oxide, were 92% (0.23 eV) off in r²SCAN, which misses that bar, though the sources themselves scatter by 0.1 to 0.3 eV. The shifts of metal–metal bonds in GaSe and InSe had the right sign and were 33% too small, but are too few for a test. No shift at a vacancy or a hydride was checked.", "series": "XPS shifts: pairs of H in oxygen vacancies in amorphous In–Zn oxide (In:Zn = 1:2)", "cell": {"name": "cell 6, site 146", "atoms_with_no_defect": "In24 Zn48 O84", "side_Å": 12.61, "film's_density_g/cm³": 6.17}, "charge": "+2", "hydrogen_is": "one H on metal and a hydroxyl", "metals_about_the_vacant_site_in_the_perfect_film": "In2Zn2", "atoms_within_4_Å_of_the_defect_or_described_below,_by_their_numbers_in_this_cell,_xyz_in_Å": "the vacant site: -0.25 -0.19 0.52; H 155: 0.00 0.00 0.00; H 156: -4.01 1.60 2.13; O 110: -4.14 2.55 2.02; Zn 60: -1.38 0.20 -0.94; In 19: 1.11 1.60 -0.17; O 102: -4.27 -0.41 3.12; O 128: -2.72 0.74 0.42; Zn 65: -4.98 1.10 4.21; In 15: -2.48 3.01 0.67; In 6: -6.26 2.75 1.58; In 4: -2.41 -0.49 2.12; O 114: -6.12 0.72 0.76; Zn 31: 0.56 -2.46 1.70; Zn 54: -4.54 0.13 -0.24; O 137: -3.63 2.39 4.85; O 136: 1.49 -1.01 2.72; O 115: -1.77 -1.64 -1.66; Zn 71: -0.01 -2.43 -1.65; O 86: 1.64 1.20 -2.14; O 93: -0.56 2.92 -0.23; O 92: -1.46 -2.31 2.26; O 105: 5.95 1.79 3.57; O 75: 3.02 0.73 0.58; O 111: -1.20 0.68 3.42; Zn 69: -5.86 -0.98 2.00; O 103: 0.06 -3.33 0.07; O 73: -1.60 3.69 2.58; O 143: 1.27 2.36 1.80; In 13: -4.48 4.12 4.16; In 14: 0.93 0.82 3.44; O 81: -1.67 0.80 -2.76; O 138: 1.94 -2.10 -1.91; O 82: -5.68 4.71 2.57; In 5: -1.56 2.52 4.56; Zn 55: 3.10 -0.89 1.54; O 109: -4.29 -1.71 0.71; Zn 24: 2.82 -0.36 -2.35; O 98: -5.77 3.92 -0.17; O 117: -3.14 5.14 0.70", "atoms": [{"line": "O 1s of atom 110", "is": "a hydroxyl's O", "neighbours_(and_how_many_O_each_metal_has)": "In at 2.18 Å (6 O), In at 2.19 Å (6 O); H at 0.967 Å", "from_the_defect_Å": 0.97, "in_the_perfect_film": "In at 2.12 Å (6 O), In at 2.18 Å (6 O), Zn at 2.20 Å (5 O), In at 2.28 Å (5 O)", "moved_from_there_Å": 0.27, "initial-state_shift_in_r²SCAN_eV": 0.75, "of_which_the_change_from_the_perfect_film_eV": 1.29, "shift_with_the_hole_eV": {"r²SCAN": 1.52, "LAK": 1.71, "HSE06": 1.55}}, {"line": "Zn 2p of atom 60", "is": "the nearest metal to an H on metal", "neighbours": "O at 1.94, 1.99 and 2.01 Å; H at 1.68 Å; nearest metal Zn at 2.94 Å", "from_the_defect_Å": 1.68, "in_the_perfect_film": "O at 1.94, 1.95, 1.99 and 2.02 Å; nearest metal Zn at 2.94 Å", "moved_from_there_Å": 0.17, "initial-state_shift_in_r²SCAN_eV": 0.72, "of_which_the_change_from_the_perfect_film_eV": 0.61, "shift_with_the_hole_eV": {"r²SCAN": 0.44, "LAK": 0.41, "HSE06": 0.44}}], "other_atoms_within_4_Å": {"columns": "the atom (and its neighbours), its distance from the defect in Å, its initial-state shift in r²SCAN, and the change in that from the perfect film, in eV", "rows": ["In 19 (4 O and 1 H, was 5 O) 1.95 0.26 0.38", "O 102 (InZn3) 2.26 0.51 0.34", "O 128 (In2Zn2) 2.30 0.58 0.26", "Zn 65 (4 O, was 5 O) 2.35 0.28 0.53", "In 15 (6 O) 2.54 0.00 0.03", "In 6 (6 O) 2.59 0.08 0.21", "In 4 (5 O) 2.64 0.38 0.25", "O 114 (InZn3) 2.66 0.16 0.12", "Zn 31 (5 O, was 4 O) 2.68 -0.08 0.15", "Zn 54 (4 O) 2.84 0.27 0.18", "O 137 (In2Zn2) 2.86 0.17 0.39", "O 136 (InZn3) 2.92 0.23 0.24", "O 115 (Zn4) 2.93 0.30 0.05", "Zn 71 (4 O) 2.94 -0.04 -0.05", "O 86 (InZn2) 2.95 -0.10 -0.08", "O 93 (In3) 2.98 -0.38 0.10", "O 92 (InZn3) 2.99 0.19 0.36", "O 105 (InZn3) 3.02 0.40 0.36", "O 75 (InZn3) 3.16 0.15 0.10", "O 111 (In3) 3.17 -0.18 -0.03", "Zn 69 (5 O) 3.18 0.21 0.10", "O 103 (InZn3) 3.19 -0.28 0.07", "O 73 (In4) 3.22 0.00 0.09", "O 143 (In3Zn) 3.23 0.08 0.08", "In 13 (4 O, was 5 O) 3.27 0.30 0.35", "In 14 (6 O) 3.30 -0.17 0.09", "O 81 (InZn3) 3.32 -0.01 -0.02", "O 138 (InZn3) 3.44 0.19 -0.07", "O 82 (In2Zn2) 3.56 0.24 0.29", "In 5 (6 O) 3.57 -0.24 0.08", "Zn 55 (4 O) 3.58 0.10 0.11", "O 109 (In2Zn3, was InZn3) 3.62 0.08 0.27", "Zn 24 (4 O) 3.69 -0.14 -0.12", "O 98 (In2Zn2) 3.71 -0.19 -0.05", "O 117 (In2Zn2) 3.92 -0.03 -0.17"]}, "initial-state_shifts_in_r²SCAN_of_the_cell's_82_O_other_than_a_hydroxyl's": {"mean_change_from_the_perfect_film_of_the_21_within_4_Å_eV": 0.13, "greatest_eV": {"here": 0.59, "at_the_same_sites_in_the_perfect_film": 0.61}, "number_over_+0.8_eV": {"here": 0, "at_the_same_sites_in_the_perfect_film": 0}}, "rough_addition_to_the_shifts_beside_the_defect_if_it_were_alone,_with_no_background_or_free_carriers,_as_a_point_charge_in_the_film's_calculated_static_permittivity_eV": 0.38, "mean_seconds_for_one_hole_on_16_vCPUs,_with_the_last_two_starting_from_r²SCAN's_orbitals": {"the start in PBEsol": 190, "r²SCAN": 372, "LAK": 484, "HSE06": 1682}, "run_times": ["r²SCAN ground state, with core levels and field gradients, in VASP, 2 runs (156 to 157 atoms): 397 to 793 s each on 16 vCPUs (AMD EPYC, Intel Xeon).", "single points with a core hole in r²SCAN, then LAK, then HSE06, in VASP, 2 runs (157 atoms): 2,244 to 3,214 s each on 16 vCPUs (AMD EPYC, Intel Xeon).", "LAK ground state, with core levels and field gradients, in VASP (157 atoms): 604 s on 16 vCPUs (AMD EPYC).", "HSE06 ground state, with core levels and field gradients, in VASP (157 atoms): 2,078 s on 16 vCPUs (AMD EPYC)."]}